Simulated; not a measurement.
{"formula": "Mg2AgIn2", "space_group": "Amm2", "property": "Bader charges", "method": {"name": "r²SCAN, with Bader's analysis of the density", "program": "our DFT code", "known_error": "In our tests on over 100 crystals, our DFT code's and VASP's mean charges of an element differed by 0.01 e in the median, and by about 0.3 e at most, in perchlorates, where our DFT code's match a calculation with all the electrons."}, "notes": ["Sites are numbered by element in the order of the structure's list, and are given only where an element's atoms differ by 0.05 e or more.", "A Bader charge is not an oxidation state: in a salt it's usually smaller, and in an alloy it also counts how the atoms share the space.", "Our own script averages the atoms' charges, and gives any maximum of the density on a bond between two like atoms of a non-metal or metalloid to those atoms.", "Electrons between the atoms, as in an electride, count as an atom's unless the density has a maximum there."], "structure": {"cell": {"a": 3.186, "b": 4.596, "c": 14.836}, "sites": [["Mg", "2a", 0, 0, 0], ["Mg", "2a", 0, 0, 0.2234], ["Ag", "2b", 0.5, 0, 0.4184], ["In", "2b", 0.5, 0, 0.6081], ["In", "2b", 0.5, 0, 0.8138]], "relaxed_in": "r²SCAN", "starting_structure": "a calculated one from the Alexandria database"}, "values": {"mean_charges_e": {"Mg": 1.47, "Ag": -0.99, "In": -0.97}, "charges_of_unlike_sites_e": {"In1": -1.08, "In2": -0.86}, "mean_basin_volumes_Å3": {"Mg": 8.0, "Ag": 27.1, "In": 32.7}}, "ground_state": {"method": "r²SCAN", "program": "our DFT code", "energy_above_hull_meV_per_atom": 49, "magnetic_order": "none"}, "run_times": {"this_property": ["Our DFT code, r²SCAN single point with Bader charges (5 atoms, 864 k-points): 27 s on 4 vCPUs (AMD EPYC)."]}}